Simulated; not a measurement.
{"formula": "Mg2InWO6", "space_group": "P1", "property": "phonon spectrum", "method": {"name": "harmonic phonons by finite displacements in r²SCAN+U", "program": "The DFT code for the forces and phonopy 4.13 for the dynamical matrices, with our own scripts for the force constants, their interpolation and the sums", "known_error": "In our tests of r²SCAN on magnetic insulators, mostly with a U, the highest optical frequency at Γ, without any longitudinal shift, was typically 1% from the measured one and at worst 35% (17 crystals), and the entropy, which lacks the spins' part, up to 22% too low (4). Those tests had phonopy's usual interpolation, and not this one, which hasn't been tested against measurement. It's least sure for the softest sound waves, which it can make too stiff or too soft, and so for the displacements, above all in layers, chains or molecules."}, "notes": ["The force constants are from frozen waves at 8 distinct wavevectors, on a superlattice that is at least 10 Å across.", "The LO–TO splitting is from Born charges and ε∞ found by perturbation theory with PBEsol+U, on the crystal as relaxed in PBEsol+U, with a U of 6.2 eV on W, so the longitudinal modes and the highest frequency are less sure than the rest.", "The optical frequencies at Γ are without the shift of the longitudinal modes.", "The sums over the modes are given whether or not the crystal survives to each temperature, and leave out anharmonicity, thermal expansion and the spins' part.", "An instability between the calculated wavevectors could be missed, as could a weak one to a uniform strain.", "The Debye temperature is that of a Debye spectrum with the same mean frequency, and can lie far from the usual one, which rests on the sound waves.", "Wavevectors q are in the reciprocal axes of the conventional cell.", "The values leave out spin–orbit coupling.", "The remaining notes are on the crystal's structure and ground state.", "The gap in r²SCAN+U may be too narrow, but a U on Mo or W can also open a gap in a crystal that is really a metal.", "The magnetic orders were compared without spin–orbit coupling, which is strong on W, and can change which is lowest.", "r²SCAN+U can choose the wrong magnetic order, or give one to a crystal that really has none.", "A U can give moments to a compound with one d electron that really has none, as it does the metal SrVO₃, and VO₂, whose ions really pair."], "caution": "The crystal's structure or ground state is in some doubt; see the notes after the results.", "structure": {"cell": {"a": 5.197, "b": 5.23, "c": 5.577, "alpha": 62.21, "beta": 62.53, "gamma": 60.97}, "sites": [["Mg", "1a", 0, 0, 0], ["Mg", "1a", 0.5013, 0.4847, 0.5068], ["In", "1a", 0.2922, 0.2778, 0.1439], ["W", "1a", 0.7945, 0.7934, 0.6183], ["O", "1a", 0.0532, 0.706, 0.8118], ["O", "1a", 0.1832, 0.5998, 0.3284], ["O", "1a", 0.4066, 0.0739, 0.8097], ["O", "1a", 0.6056, 0.8716, 0.3378], ["O", "1a", 0.6928, 0.4071, 0.8166], ["O", "1a", 0.8797, 0.1851, 0.3257]], "relaxed_in": "r²SCAN+U (U = 3 eV on W)", "starting_structure": "a calculated one from the Alexandria database"}, "values": {"has_imaginary_modes": false, "highest_frequency_cm-1": 802, "optical_frequencies_at_gamma_cm-1": [158, 184, 192, 222, 227, 240, 275, 282, 286, 308, 312, 351, 358, 362, 381, 406, 410, 441, 463, 476, 521, 554, 567, 590, 608, 627, 771], "highest_longitudinal_frequency_at_gamma_cm-1": 800, "frequencies_at_zone_boundary_cm-1": {"q = (1/2, 1/2, 0)": [95, 110, 120, 124, 146, 180, 232, 247, 258, 271, 275, 288, 309, 317, 342, 360, 365, 393, 413, 433, 455, 482, 522, 531, 558, 575, 595, 627, 690, 776], "q = (1/2, 0, 1/2)": [96, 105, 113, 143, 157, 172, 232, 246, 254, 261, 291, 308, 320, 334, 343, 367, 375, 391, 397, 424, 451, 475, 505, 542, 564, 580, 598, 621, 691, 790], "q = (0, 1/2, 1/2)": [100, 103, 119, 144, 146, 182, 229, 242, 245, 253, 273, 284, 327, 335, 350, 361, 370, 382, 398, 424, 444, 488, 508, 540, 560, 564, 593, 644, 692, 771], "q = (1/2, 1/2, 1/2)": [102, 114, 119, 127, 147, 155, 227, 250, 261, 284, 288, 302, 319, 331, 338, 354, 362, 375, 389, 422, 444, 472, 498, 538, 553, 574, 602, 625, 709, 794], "q = (0, 0, 1/2)": [104, 108, 129, 136, 143, 154, 236, 250, 262, 278, 296, 304, 320, 329, 345, 360, 374, 386, 389, 413, 460, 470, 488, 541, 552, 569, 616, 621, 720, 779], "q = (1/2, 0, 0)": [105, 111, 121, 127, 152, 154, 229, 236, 265, 282, 291, 303, 319, 326, 331, 353, 362, 378, 400, 414, 437, 484, 487, 543, 550, 574, 602, 630, 710, 785], "q = (0, 1/2, 0)": [107, 115, 119, 124, 152, 156, 236, 244, 255, 268, 287, 304, 324, 327, 333, 352, 368, 390, 395, 427, 439, 470, 499, 539, 552, 583, 607, 641, 704, 766]}, "dispersion_cm-1": {"(ζ, 0, 0)": {"ζ = 0": [0, 0, 0, 159, 188, 193, 222, 229, 267, 275, 283, 286, 311, 314, 351, 362, 367, 385, 410, 415, 441, 475, 503, 548, 558, 589, 603, 608, 724, 778], "ζ = 1/4*": [60, 66, 112, 144, 169, 173, 223, 238, 261, 272, 282, 303, 316, 328, 336, 362, 366, 382, 402, 418, 433, 478, 498, 544, 558, 576, 603, 619, 717, 783], "ζ = 1/2": [105, 111, 121, 127, 152, 154, 229, 236, 265, 282, 291, 303, 319, 326, 331, 353, 362, 378, 400, 414, 437, 484, 487, 543, 550, 574, 602, 630, 710, 785]}, "(0, ζ, 0)": {"ζ = 0": [0, 0, 0, 159, 189, 192, 224, 231, 248, 276, 283, 288, 311, 319, 351, 359, 375, 384, 408, 416, 450, 463, 520, 545, 565, 585, 594, 623, 708, 771], "ζ = 1/4*": [62, 66, 110, 142, 168, 177, 221, 244, 249, 271, 282, 296, 323, 330, 342, 356, 369, 382, 402, 422, 442, 468, 510, 547, 553, 585, 598, 632, 705, 770], "ζ = 1/2": [107, 115, 119, 124, 152, 156, 236, 244, 255, 268, 287, 304, 324, 327, 333, 352, 368, 390, 395, 427, 439, 470, 499, 539, 552, 583, 607, 641, 704, 766]}, "(0, 0, ζ)": {"ζ = 0": [0, 0, 0, 165, 185, 192, 227, 236, 259, 275, 284, 286, 309, 349, 358, 359, 380, 388, 406, 413, 452, 463, 480, 535, 563, 584, 606, 617, 715, 777], "ζ = 1/4*": [59, 62, 102, 157, 166, 169, 227, 243, 262, 281, 291, 298, 317, 329, 356, 363, 374, 388, 398, 414, 456, 466, 483, 537, 558, 576, 609, 621, 718, 778], "ζ = 1/2": [104, 108, 129, 136, 143, 154, 236, 250, 262, 278, 296, 304, 320, 329, 345, 360, 374, 386, 389, 413, 460, 470, 488, 541, 552, 569, 616, 621, 720, 779]}}, "density_of_states": {"bin_width_cm-1": 50, "percent_of_modes": [0, 3, 11, 5, 6, 12, 11, 12, 7, 5, 6, 9, 4, 1, 2, 3, 0]}, "mean_frequency_cm-1": 369, "mean_frequency_by_element_cm-1": {"Mg": 325, "In": 174, "W": 184, "O": 448}, "debye_temperature_of_the_mean_frequency_K": 709, "widest_gap_cm-1": 44, "branch_groups": [{"branches": 6, "range_cm-1": [0, 194], "kinetic_energy_percent": {"In": 40, "W": 39, "O": 13}}, {"branches": 22, "range_cm-1": [217, 646], "kinetic_energy_percent": {"O": 70, "Mg": 25}}, {"branches": 1, "range_cm-1": [690, 735], "kinetic_energy_percent": {"O": 92}}, {"branches": 1, "range_cm-1": [766, 802], "kinetic_energy_percent": {"O": 97}}], "zero_point_energy_meV_per_atom": 68.7, "vibrational_free_energy_meV_per_atom": {"50 K": 69, "100 K": 67, "200 K": 60, "298 K": 45, "600 K": -35, "1000 K": -197}, "vibrational_entropy_J_per_K_mol_atoms": {"50 K": 0.8, "100 K": 3.7, "200 K": 10.9, "298 K": 17.7, "600 K": 32.6, "1000 K": 44.7}, "isochoric_heat_capacity_J_per_K_mol_atoms": {"50 K": 2.1, "100 K": 6.7, "200 K": 14.6, "298 K": 18.9, "600 K": 23.1, "1000 K": 24.2}, "isochoric_specific_heat_at_298_K_J_per_g_K": 0.426, "mean_on_site_force_constant_N_per_m": {"Mg": 167, "In": 272, "W": 559, "O": 215}, "rms_displacement_along_one_axis_at_298_K_Å": {"Mg": 0.073, "In": 0.063, "W": 0.054, "O": 0.074}, "rms_displacement_along_one_axis_at_0_K_Å": {"Mg": 0.05, "In": 0.032, "W": 0.026, "O": 0.053}, "rms_displacement_by_axis_at_298_K_Å": {"Mg": {"a": 0.071, "b": 0.071, "c": 0.075}, "In": {"a": 0.061, "b": 0.062, "c": 0.066}, "W": {"a": 0.055, "b": 0.054, "c": 0.055}, "O": {"a": 0.072, "b": 0.073, "c": 0.076}}}, "ground_state": {"method": "r²SCAN+U", "program": "dft", "energy_above_hull_meV_per_atom": 60, "magnetic_order": "ferromagnetic"}, "notes_on_the_results": {"notes": ["For the interpolation, each force constant, apart from the dipoles' part, which is summed by Ewald's method, is shared among its pair's periodic images, with weights that fall as the seventh power of their distance, and the shares are then adjusted to meet Born and Huang's conditions of rotational invariance and zero stress. That leaves the modes at the superlattice's own wavevectors as they were calculated.", "The zone's boundary is listed only where a wave doubles the cell. The softest mode there has 51% of its kinetic energy on W, 33% on In and 10% on O.", "The forces are those of its calculated ferromagnetic order at 0 K.", "The dispersion's lines are in the reciprocal axes of the conventional cell, and run from Γ up to the wave that doubles the primitive cell. A point with * is interpolated, which is least sure for the lowest branches, and can make a real mode imaginary, or an imaginary one real. At ζ = 0 the longitudinal modes have their shift for that direction.", "The remaining notes are on the crystal's structure and ground state.", "The lowest calculated mixture of competing phases rests on the fitted energy of W, with which that metal's compounds are usually off by 0.1 eV for each of its atoms, and seldom by over 0.3. Alloys and other metal-rich compounds of W are left out in r²SCAN+U, and one of them might lower the mixture."]}, "run_times": {"this_property": ["r²SCAN+U single point, 280 runs (spin-polarised): from 11 s (10 atoms, 6×6×6 k-mesh) to 70 s (20 atoms, 108 k-points) on 16 vCPUs, summing to 2.0 h.", "PBEsol+U single point, 4 runs (10 atoms, spin-polarised): from 13 s to 17 s (both of those: 48 k-points, light settings) on 4 vCPUs, summing to 61 s.", "PBEsol+U search for the lowest filling of the orbitals, 2 runs (10 atoms, 3×3×3 k-mesh, spin-polarised, light settings): 11 to 38 s each on 4 vCPUs (Intel Xeon).", "PBEsol+U relaxation, 2 runs (10 atoms, spin-polarised): 20 s (100 k-points, 8 steps) and 20 s (7×7×7 k-mesh, 2 steps) on 16 vCPUs (AMD EPYC).", "PBEsol+U single point with band energies, 2 runs (10 atoms, 7×7×7 k-mesh, spin-polarised): 15 s (bands at 22 k-points) and 23 s (bands at 263 k-points) on 16 vCPUs (AMD EPYC).", "PBEsol+U DFPT permittivity and Born charges with their ground state (10 atoms, 5×5×5 k-mesh, further k-points of its own for the field's response, spin-polarised): 65 s on 16 vCPUs (Intel Xeon).", "phonopy, phonon spectrum and thermal properties from given force constants (10 atoms): 6 s on 4 vCPUs (AMD EPYC).", "phonopy, phonon spectrum and thermal properties from given force constants (10 atoms): 45 s on 1 vCPU (Intel Xeon).", "phonopy, phonon density of states from given force constants (10 atoms): 19 s on 1 vCPU (Intel Xeon).", "phonopy, phonon dispersion from given force constants (10 atoms): 1 s on 1 vCPU (Intel Xeon).", "Together these used 33 vCPU-hours."]}}